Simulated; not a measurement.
{"formula": "LaNi2AsN", "space_group": "Cmcm", "property": "plasma frequency and Fermi velocity", "method": {"name": "r²SCAN", "program": "The DFT code and BoltzTraP2 26.3.1", "known_error": "In our tests on 28 metals, its plasma frequencies missed the measured ones by 13% in the median and were mostly too high, most of all in the magnets Fe and FeSn, at 1.7 and 2.6 times the measured."}, "notes": ["BoltzTraP2 interpolated the bands from 605 irreducible k-points. The sums over the Fermi surface are at 300 K, without spin–orbit coupling. The plasma frequency is Drude's, unscreened. All electrons are taken to have one mean free path λ, which isn't calculated. Correlations that make electrons heavier are left out."], "structure": {"cell": {"a": 3.702, "b": 11.373, "c": 6.918}, "sites": [["La", "4c", 0, 0.4616, 0.25], ["Ni", "8f", 0, 0.1689, 0.0533], ["As", "4c", 0, 0.7319, 0.25], ["N", "4a", 0, 0, 0]], "relaxed_in": "r²SCAN", "starting_structure": "a calculated one from the Materials Project"}, "values": {"plasma_frequency_eV": 3.07, "rms_fermi_velocity_1e5_m_per_s": 2.7, "resistivity_times_mean_free_path_1e-16_ohm_m2": 15.4, "lowest_plasma_frequency_eV": 2.57, "highest_plasma_frequency_eV": 3.33, "resistivity_times_mean_free_path_along_best_axis_1e-16_ohm_m2": 13.0, "resistivity_times_mean_free_path_along_worst_axis_1e-16_ohm_m2": 21.4}, "ground_state": {"method": "r²SCAN", "program": "dft", "energy_above_hull_meV_per_atom": 0, "magnetic_order": "none"}, "notes_on_the_results": {"notes": ["The plasma frequency is 3.33 eV along a, 3.26 along c and 2.57 along b, with a root mean square of 3.07.", "The resistivity times λ is 13.0 × 10⁻¹⁶ Ω m² along a, 14.0 along c and 21.4 along b, with a harmonic mean of 15.4."]}, "run_times": {"this_property": ["r²SCAN single point with band energies, 5 runs (10 atoms, 324 k-points): from 14 s (bands at 605 k-points) to 24 s (bands at 320 k-points) on 16 vCPUs (AMD EPYC), summing to 98 s.", "BoltzTraP2, band interpolation and Boltzmann transport, 3 runs (10 atoms, 6 bands): from 3 s (102 irreducible k-points) to 5 s (605 irreducible k-points) on 4 vCPUs (Intel Xeon), summing to 12 s.", "Together these used 27 vCPU-minutes."]}}